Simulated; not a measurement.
{"formula": "Ta2Nb5Au", "space_group": "I4/mmm", "property": "Mössbauer parameters", "of": {"nucleus": "197Au"}, "method": {"name": "r²SCAN", "program": "dft", "known_error": "Those of linear gold(I) were 11 to 38% too small, and those of square-planar gold(III) up to 1.9 mm/s off, most of all where the measured one is near zero."}, "notes": ["Spin–orbit coupling is left out, which can move the gradients at and beside Ta and Au. In our tests it moved some heavy elements' by next to nothing, and Bi's in Bi₂Se₃ by over half.", "The line was fitted to shifts from −1.47 to +2.45 mm/s, so one outside that range may be further off."], "structure": {"cell": {"a": 6.581, "c": 6.561}, "sites": [["Ta", "4c", 0, 0.5, 0], ["Nb", "2a", 0, 0, 0], ["Nb", "8f", 0.25, 0.25, 0.25], ["Au", "2b", 0, 0, 0.5]], "relaxed_in": "r²SCAN", "starting_structure": "a calculated one from the Alexandria database"}, "values": {"sites": {"Au": {"isomer_shift_mm_per_s": null, "quadrupole_splitting_mm_per_s": -0.05, "Vzz_1e21_V_per_m2": -0.43, "asymmetry": 0, "Vzz_axis": "along c"}}}, "ground_state": {"method": "r²SCAN", "program": "dft", "energy_above_hull_meV_per_atom": 48, "magnetic_order": "none"}, "notes_on_the_results": {"notes": ["The parameters are for atoms at rest. Velocities are for the γ ray of 77.3 keV. The splitting has the sign of eQVzz, for the ground level's tabulated quadrupole moment Q of +547 mb (Stone, IAEA, INDC(NDS)-0833, 2021).", "At Au the isomer shift comes out as +4.76 mm/s.", "At Au, a coarser mesh of k-points changes the quadrupole splitting by 0.01 mm/s.", "By Löwdin's projections in the DFT code, Au's d orbitals hold 9.42 electrons, and dxy + dx²−y² − (dxz + dyz)/2 − dz² is 0.00, with z along the axis of Vzz. These counts move charge from anions to cations, so they compare only between sites with like neighbours, and to about 0.03 electron. A positive imbalance makes Vzz more positive, but uneven p orbitals, which aren't counted, often outweigh it.", "The isomer shift is against a source in Pt, from the density at the nucleus by a straight line that is fitted to the measured shifts of 12 sites. It misses those by nearly a fifth of their range, so the shift isn't given as a value."]}, "run_times": {"this_property": ["r²SCAN single point with electric field gradients (8 atoms, 2,916 k-points): 87 s on 4 vCPUs (Intel Xeon).", "r²SCAN single point with electric field gradients on a coarser k-mesh as a check (8 atoms, 11×11×11 k-mesh): 69 s on 4 vCPUs (Intel Xeon).", "r²SCAN single point (8 atoms, 9×9×9 k-mesh): 10 s on 4 vCPUs (AMD EPYC).", "Together these used 11 vCPU-minutes."]}}